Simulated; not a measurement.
{"formula": "CaNbSi2O7", "space_group": "C2", "property": "effective masses", "method": {"name": "r²SCAN without spin–orbit coupling or phonons, as the bare bands' conductivity masses, averaged over each edge's carriers at 300 K", "program": "The DFT code and BoltzTraP2 26.3.1"}, "notes": ["A carrier's mass is the harmonic mean over directions.", "The distance to the next band is the least at one k-point, among the states within 0.1 eV of the edge.", "A density-of-states mass is that of one band with both spins which would hold as many carriers.", "The moments are held in their order, which a real crystal may have lost at 300 K. Another order, even of nearly the same energy, can halve or double a heavy mass.", "Values are capped at 50 mₑ. A heavier mass is only rough, and the interpolation's noise can make it far too light.", "Coordinates of k are in the reciprocal axes of the conventional cell.", "The remaining notes are on the crystal's structure and ground state.", "r²SCAN can choose the wrong magnetic order, or give one to a crystal that really has none."], "caution": "Some of these results are doubtful; see the notes after them.", "values": {"electron_mass_mₑ": 6.1, "electron_masses_by_direction_mₑ": {"at 16° from the normal to the ab plane": 4.6, "at 16° from a": 7.2, "along b": 7.5}, "electron_density_of_states_mass_mₑ": 3.1, "effective_density_of_conduction_states_at_300_K_per_cm3": 1.4e+20, "conduction_bottom_at": "zone-boundary point k = (0, 1, 0)", "distance_to_the_next_conduction_band_of_its_spin_eV": 0.25, "distance_to_the_conduction_bottom_of_the_other_spin_eV": 0.5, "hole_mass_mₑ": 20, "hole_masses_by_direction_mₑ": {"at 7° from the normal to the ab plane": 9.6, "along b": 33, "at 7° from a": "over 50"}, "hole_density_of_states_mass_mₑ": 13, "effective_density_of_valence_states_at_300_K_per_cm3": 1.2e+21, "valence_top_at": "near k = (0, 0.67, 0.5)", "distance_to_the_next_valence_band_of_its_spin_eV": "over 3", "distance_to_the_valence_top_of_the_other_spin_eV": "over 3"}, "structure": {"cell": {"a": 6.786, "b": 8.62, "c": 4.635, "beta": 100.37}, "sites": [["Ca", "2a", 0, 0, 0], ["Nb", "2a", 0, 0.6116, 0], ["Si", "4c", 0.2139, 0.2865, 0.4191], ["O", "2b", 0, 0.2257, 0.5], ["O", "4c", 0.126, 0.7954, 0.2796], ["O", "4c", 0.189, 0.4469, 0.2357], ["O", "4c", 0.2271, 0.6457, 0.7896]], "relaxed_in": "r²SCAN", "starting_structure": "a calculated one from the Open Quantum Materials Database"}, "ground_state": {"method": "r²SCAN", "program": "dft", "energy_above_hull_meV_per_atom": 44, "magnetic_order": "ferromagnetic", "kind_of_order_is_decided_in_this_method": false}, "notes_on_the_results": {"notes": ["Holes, whose edge lies at a point near k = (0, 0.67, 0.5): 9.63 mₑ at 7° from the normal to the ab plane, 33.3 along b and 51 at 7° from a, with a harmonic mean of 19.6. Their density-of-states mass, that of one band with both spins which would hold as many carriers as all their valleys do, is 13.3 mₑ. At the edge's own wavevector, the next band of its spin lies 3.74 eV lower. Among the states within 0.1 eV of the edge, that vertical distance falls to about 3.48 eV. The other spin's edge lies about 3.49 eV lower.", "The gap of these bands, 0.77 eV, is well under HSE06's, 2.15, so their edges may be other states than the real ones, or have other shapes.", "The remaining notes are on the crystal's structure and ground state.", "The magnetic order is undecided, since the lowest states are too close to rank with confidence.", "The gap depends on the order: in r²SCAN and on the same k-points, another state, with opposed spins and no net moment, has a gap that is 0.15 eV wider.", "Without a U, the gap in r²SCAN of a compound with moments on an open d shell can be several times too narrow."], "on_the_method": {"known_error": "We have no test on magnets or on bands as narrow as its electrons' and holes', whose masses depend strongly on the functional, and whose real carriers often hop as small polarons."}}, "run_times": {"this_property": ["r²SCAN single point with band energies, 5 runs (11 atoms, 360 k-points, spin-polarised): from 14 s (bands at 1 k-point) to 36 s (bands at 320 k-points) on 16 vCPUs (AMD EPYC), summing to 2.2 min.", "BoltzTraP2, band interpolation and Boltzmann transport (11 atoms, 3 bands, 334 irreducible k-points): 4 s on 4 vCPUs (AMD EPYC).", "Together these used 36 vCPU-minutes."]}}